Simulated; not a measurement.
{"formula": "C17H12N6O3S2", "space_group": "C2/c", "property": "Bader charges", "method": {"name": "r²SCAN+rVV10, with Bader's analysis of the density", "program": "our DFT code", "known_error": "In our tests on over 100 crystals, our DFT code's and VASP's mean charges of an element differed by 0.01 e in the median, and by about 0.3 e at most, in perchlorates, where our DFT code's match a calculation with all the electrons."}, "notes": ["Sites are numbered by element in the order of the structure's list, and are given only where an element's atoms differ by 0.05 e or more.", "A Bader charge is not an oxidation state: in a salt it's usually smaller, and in an alloy it also counts how the atoms share the space.", "Our own script averages the atoms' charges, and gives any maximum of the density on a bond between two like atoms of a non-metal or metalloid to those atoms.", "The remaining notes are on the crystal's structure and ground state.", "In a crystal of molecules, the gap in r²SCAN+rVV10 was typically 35 to 45% narrower than by G₀W₀ in our tests."], "values": {"mean_charges_e": {"C": 0.43, "H": 0.1, "O": -1.16, "N": -0.93, "S": 0.29}, "charges_of_unlike_sites_e": {"C1": 1.12, "C2": -0.02, "C3": 0.56, "C4": -0.04, "C5": -0.16, "C6": 0.62, "C7": -0.02, "C8": 0.99, "C9": 1.14, "H1": 0.09, "H2": 0.11, "H3": 0.18, "H4": 0.08, "H5": 0.08, "H6": 0.09, "O1": -1.2, "O2": -1.14, "N1": -1.27, "N2": -0.76, "N3": -0.76}, "mean_basin_volumes_Å3": {"C": 9.3, "H": 6.3, "O": 14.7, "N": 15.2, "S": 26.9}}, "structure": {"cell": {"a": 14.073, "b": 7.495, "c": 16.597, "beta": 101.34}, "sites": [["C", "4e", 0, 0.2002, 0.25], ["C", "8f", 0.0064, 0.201, 0.901], ["C", "8f", 0.0081, 0.2334, 0.9837], ["C", "8f", 0.0798, 0.2721, 0.8656], ["C", "8f", 0.0822, 0.313, 0.2314], ["C", "8f", 0.1457, 0.4009, 0.996], ["C", "8f", 0.1508, 0.3754, 0.9137], ["C", "8f", 0.2109, 0.135, 0.3421], ["C", "8f", 0.2189, 0.4932, 0.5486], ["H", "8f", 0.05, 0.1186, 0.6345], ["H", "8f", 0.0475, 0.1788, 0.4866], ["H", "8f", 0.064, 0.3524, 0.1662], ["H", "8f", 0.0821, 0.2437, 0.802], ["H", "8f", 0.0914, 0.4334, 0.2691], ["H", "8f", 0.2097, 0.435, 0.8899], ["O", "4e", 0, 0.0396, 0.25], ["O", "8f", 0.2091, 0.4622, 0.6277], ["N", "8f", 0.0764, 0.3306, 0.0312], ["N", "8f", 0.157, 0.1641, 0.396], ["N", "8f", 0.2033, 0.0791, 0.4673], ["S", "8f", 0.1952, 0.1961, 0.2402]], "relaxed_in": "r²SCAN+rVV10", "starting_structure": "a measured one from the Crystallography Open Database"}, "ground_state": {"method": "r²SCAN+rVV10", "program": "our DFT code", "energy_above_hull_meV_per_atom": 317, "magnetic_order": "none"}, "notes_on_the_results": {"notes": ["The remaining notes are on the crystal's structure and ground state.", "Its volume ends 7% smaller than in the measured structure from which it began. The calculation leaves out thermal and zero-point expansion."]}, "run_times": {"this_property": ["Our DFT code, r²SCAN+rVV10 single point with Bader charges (80 atoms, 50 k-points): 71 s on 16 vCPUs (Intel Xeon)."]}}